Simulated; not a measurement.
{"formula": "C18H15ClN2O2", "space_group": "P-1", "property": "orbital make-up of the electronic states", "method": {"name": "r²SCAN+rVV10, with Löwdin's projections of the states", "program": "our DFT code", "known_error": "In our tests on 61 crystals, our DFT code and VASP agreed within 0.05 eV on a centre and 1 point on a share nine times in ten, but another choice of orbitals often changes a share by 10 to 60% of itself, and typically moves a centre by 0.1 eV, or by 0.3 for an early metal's d and 0.7 for a metal's p."}, "notes": ["Our DFT code projects the states on free atoms' orbitals, made orthogonal by Löwdin's method, and our own script averages over energy, so counts and shares are approximate.", "A shell's centre is the mean energy of the middle 80% of its filled states, over all its element's atoms, and its marks are the means around their 10% and 90% points. Its count includes its share of the bonds, so a formally empty shell has one too.", "Energies are from the valence-band top, and states are counted down to −12 eV. A shell may have gaps between its marks, so its centre is a mean and needn't be a level. Weight in a distant band can pull a mark far out, and the centre too.", "The shares of the highest filled and the lowest empty state are means over any states that are degenerate with them. Those within 0.3 eV can differ, since a flatter band nearby can outweigh that state.", "The rest of the states lies in shells that aren't named, such as most elements' outer s, or in no orbital, as between the atoms.", "The remaining notes are on the crystal's structure and ground state.", "In a crystal of molecules, the gap in r²SCAN+rVV10 was typically 35 to 45% narrower than by G₀W₀ in our tests."], "caution": "Some of these results are doubtful; see the notes after them.", "values": {"filled_shells": {"C 2p": {"electrons_per_atom": 2.7, "centre_eV": -4.98, "lower_mark_eV": -9.6, "upper_mark_eV": -1.2}, "H 1s": {"electrons_per_atom": 0.7, "centre_eV": -5.7, "lower_mark_eV": -10.2, "upper_mark_eV": -2.8}, "O 2p": {"electrons_per_atom": 4.7, "centre_eV": -3.13, "lower_mark_eV": -6.5, "upper_mark_eV": -0.6}, "N 2p": {"electrons_per_atom": 3.6, "centre_eV": -5.64, "lower_mark_eV": -10.7, "upper_mark_eV": -0.6}, "Cl 3p": {"electrons_per_atom": 5.0, "centre_eV": -3.12, "lower_mark_eV": -6.5, "upper_mark_eV": -1.4}}, "shares_within_0.3_eV_of_the_valence_band_top_percent": {"C 2p": 49, "O 2p": 21, "N 2p": 19, "Cl 3p": 10, "H 1s": 1, "the rest": 1}, "shares_within_0.3_eV_of_the_conduction_band_bottom_percent": {"C 2p": 78, "O 2p": 8, "N 2p": 7, "H 1s": 2, "the rest": 5}, "shares_of_the_highest_filled_state_percent": {"C 2p": 50, "N 2p": 20, "O 2p": 15, "Cl 3p": 13, "H 1s": 1, "the rest": 1}, "shares_of_the_lowest_empty_state_percent": {"C 2p": 76, "O 2p": 9, "N 2p": 8, "H 1s": 2, "the rest": 5}}, "structure": {"cell": {"a": 8.586, "b": 9.1, "c": 9.711, "alpha": 86.42, "beta": 72.4, "gamma": 88.18}, "sites": [["C", "2i", -0.0089, 0.2491, 0.0377], ["C", "2i", 0.0215, 0.653, 0.8426], ["C", "2i", 0.054, 0.5603, 0.2581], ["C", "2i", 0.0821, 0.4556, 0.6223], ["C", "2i", 0.089, 0.4602, 0.1489], ["C", "2i", 0.1589, 0.669, 0.721], ["C", "2i", 0.1664, 0.125, 0.8276], ["C", "2i", 0.1855, 0.5739, 0.6104], ["C", "2i", 0.1845, 0.986, 0.3468], ["C", "2i", 0.1964, 0.0399, 0.2074], ["C", "2i", 0.259, 0.0596, 0.431], ["C", "2i", 0.2809, 0.1695, 0.151], ["C", "2i", 0.2944, 0.2226, 0.9962], ["C", "2i", 0.3423, 0.3852, 0.9617], ["C", "2i", 0.3466, 0.1867, 0.3741], ["C", "2i", 0.3499, 0.1359, 0.7564], ["C", "2i", 0.3573, 0.2423, 0.2344], ["C", "2i", 0.4147, 0.1267, 0.8863], ["H", "2i", 0.107, 0.3796, 0.5364], ["H", "2i", 0.0925, 0.1754, 0.7634], ["H", "2i", 0.1384, 0.6492, 0.2484], ["H", "2i", 0.1177, 0.8858, 0.3906], ["H", "2i", 0.1299, 0.0106, 0.8576], ["H", "2i", 0.1425, 0.9796, 0.1406], ["H", "2i", 0.2439, 0.7562, 0.7156], ["H", "2i", 0.249, 0.0167, 0.5399], ["H", "2i", 0.2654, 0.592, 0.0126], ["H", "2i", 0.3797, 0.2417, 0.6959], ["H", "2i", 0.3998, 0.0481, 0.6836], ["H", "2i", 0.4062, 0.2446, 0.4382], ["H", "2i", 0.4075, 0.0134, 0.9316], ["H", "2i", 0.4235, 0.3435, 0.193], ["H", "2i", 0.4609, 0.8347, 0.1371], ["O", "2i", 0.1336, 0.7896, 0.9894], ["O", "2i", 0.4701, 0.4243, 0.8725], ["N", "2i", 0.141, 0.2057, 0.959], ["N", "2i", 0.2305, 0.485, 0.0332], ["Cl", "2i", 0.3441, 0.6027, 0.4518]], "relaxed_in": "r²SCAN+rVV10", "starting_structure": "a measured one from the Crystallography Open Database"}, "ground_state": {"method": "r²SCAN+rVV10", "program": "our DFT code", "energy_above_hull_meV_per_atom": 215, "magnetic_order": "none"}, "notes_on_the_results": {"notes": ["What a shell has below the lowest energy that is counted, as in the 2s bands of N, O and F, is left out, so its count can be short. That limit may run through a band here, so the marks and centres of H 1s and N 2p may depend on it.", "The remaining notes are on the crystal's structure and ground state.", "Its volume ends 7% smaller than in the measured structure from which it began. The calculation leaves out thermal and zero-point expansion."]}, "run_times": {"this_property": ["Our DFT code, r²SCAN+rVV10 single point with density of states (76 atoms, 3×3×3 k-mesh, 252-point k-mesh for the density of states): 5.8 min on 16 vCPUs (AMD EPYC)."]}}